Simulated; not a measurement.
{"formula": "As2TeSe6", "space_group": "C2/m", "property": "optical response and colour of a metal", "method": {"name": "r²SCAN+rVV10", "program": "dft", "known_error": "In our tests on 21 metals, its reflectance near 633 nm missed the measured one by 4 percentage points in the median, but by 19 to 28 in copper, TiN and AuAl₂, and in an earlier test by 38 in VN."}, "notes": ["The spectrum is that of independent particles, without local fields or spin–orbit coupling. The free electrons' damping isn't calculated, but taken as 0.1 eV. The transitions between bands are smeared by 0.1 eV, and their lifetimes, which would smooth peaks and dips, are left out.", "A reflectance is a flat surface's at normal incidence, and the colour is that of its mirror reflection in daylight. They and ε are means over polarisations. The film is free-standing and has that mean ε, and the sunlight is AM1.5G. The sphere is far smaller than the wavelength, and a value for a range is a mean over photon energy.", "Local fields would change ε most for light polarised perpendicular to its layers.", "The lowest plasmon is taken as the first energy at which ε₁ rises through zero with an ε₂ under 2, or under 5 if that zero is sharp. The strongest peak of energy loss can lie far higher."], "values": {"unscreened_plasma_energy_of_free_electrons_eV": 3.73, "least_unscreened_plasma_energy_over_polarisations_eV": 3.17, "polarisation_of_plasmon_and_onset": "in the direction in which the crystal conducts best", "lowest_plasmon_eV": 7.9, "interband_onset_eV": null, "reflectance_percent": {"450 nm": 51, "550 nm": 48, "633 nm": 42, "650 nm": 41}, "permittivity_at_633_nm": {"ε1": 21, "ε2": 6.6}, "interband_ε2": {"0.5 eV": 3.4, "0.75 eV": 2.8, "1 eV": 6.7, "1.25 eV": 6.5, "1.5 eV": 3.7, "2 eV": 7.6, "3 eV": 26, "5 eV": 8.2}, "colour_CIELAB": {"L*": 74, "a*": -2, "b*": -4, "C*": 5}, "sunlight_absorbed_by_an_opaque_piece_percent": 57, "daylight_through_a_10_nm_film_percent": 24, "width_of_hyperbolic_range_eV": 0.0, "absorption_of_a_small_sphere_in_water_um2_per_um3": {"400 to 700 nm": 5.3, "700 to 1350 nm": 4.8}, "mean_interband_ε2_from_800_to_2500_nm": 4.8}, "structure": {"cell": {"a": 16.197, "b": 3.712, "c": 7.489, "beta": 103.82}, "sites": [["As", "4i", 0.3286, 0, 0.6611], ["Te", "2a", 0, 0, 0], ["Se", "4i", 0.1662, 0, 0.5869], ["Se", "4i", 0.1763, 0, 0.0881], ["Se", "4i", 0.4977, 0, 0.2709]], "relaxed_in": "r²SCAN+rVV10", "starting_structure": "a calculated one from the Alexandria database"}, "ground_state": {"method": "r²SCAN+rVV10", "program": "dft", "energy_above_hull_meV_per_atom": 80, "magnetic_order": "none"}, "notes_on_the_results": {"notes": ["The free electrons' plasma energy is 3.73 eV (4.0 at 46° from a, 4.0 along b and 3.2 at 32° from c). The plasmon is given for light polarised in the direction in which the crystal conducts best. That polarisation's ε₁ first rises through zero at 0.90 eV, but with an ε₂ of 7.8 that is too damped to count as a plasmon. The lowest zero that is sharp, or has little loss, is the plasmon at 7.90 eV.", "Up to 8 eV, the mean ε₂ of the transitions between bands has local peaks of 7.6 at 1.1 eV, 27 at 3.2 eV and 4.4 at 6.3 eV. For light polarised in the direction in which the crystal conducts best, the ε₂ of the transitions between bands is already over 1 at 0.3 eV, the lowest energy that is looked at, so no onset is given. A clear window, in which it stays under 1 just above the plasmon, is looked for only where the plasmon lies under 5 eV.", "At 633 nm, depending on the polarisation, the reflectance runs from 40 to 45%, a contrast of 6 points by the unrounded values.", "Between 0.5 and 5 eV, a small sphere of it in water absorbs with its most prominent peak at 0.82 eV, where its cross-section for each volume is 10 μm² per μm³ and ε is −4.6 + 7.1i for the polarisation that absorbs most. By 5 eV that cross-section has risen further, to 42. The sphere's plasmon needs ε₁ near −3.5 and a small ε₂.", "From 3.37 eV to 3.70 eV, ε₁ is negative for one polarisation and positive for another, and that is the widest of several such stretches. But to count as hyperbolic it has to be larger in size than ε₂ in both, and no such range is 0.05 eV wide. Within that stretch it comes nearest at 3.56 eV, where ε is −2.7 + 23i at 49° from c and 3.5 + 30i at 36° from a."]}, "run_times": {"this_property": ["r²SCAN+rVV10 single point with independent-particle optics (9 atoms, 288 k-points, 61 empty bands): 26 min on 16 vCPUs (AMD EPYC)."]}}